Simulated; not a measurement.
{"formula": "Y2NiRh", "space_group": "P2_1/m", "property": "relaxed structure and formation energy", "method": {"name": "r²SCAN", "program": "dft", "known_error": "On alloys and other crystals with few anions or none in our tests, it missed measured formation enthalpies by 0.05 eV per atom and volumes by 1.5% on average. Its competing phases and elements may have used any of our builds. Put on one zero, their energies agreed within 0.13 meV per atom in nine of ten, but about one magnetic run in fifty ended in another state."}, "notes": ["A learned potential took the relaxation's first steps, and DFT finished it. No distortion of lower symmetry was looked for, except any that an order of spins or orbitals brings, so the crystal may be unstable against one.", "The hull is built from a list of measured and predicted phases of these elements, in the same method. Most of those were relaxed by a learned potential and then loosely by DFT, which in a few left the potential's cell as it was.", "In our tests the cohesive energies of 22 transition metals missed by 0.4 eV per atom on average, and a compound carries its elements' errors in proportion.", "The states at the Fermi level are averaged over about 0.1 eV.", "A label such as Y1 counts that element's sites, in the structure's order.", "The formation energy is relative to hcp Y (ferromagnetic in r²SCAN, unlike the real metal; the moments lower that metal by about 40 meV per Y atom), ferromagnetic fcc Ni and fcc Rh."], "values": {"formation_energy_eV_per_atom": -0.614, "energy_above_hull_meV_per_atom": 10, "cohesive_energy_eV_per_atom": 5.2, "band_gap_eV": 0.0, "states_at_fermi_level_per_eV_per_atom": 0.59, "unenhanced_sommerfeld_coefficient_mJ_per_K2_per_mol_of_atoms": 1.4, "density_g_per_cm3": 6.82, "volume_Å3_per_atom": 20.66, "magnetic_order": "none", "dimensions_of_bonding": 3, "is_polar": false, "nearest_neighbours_Å": {"Ni–Rh": 2.58, "Y–Ni": 2.87}, "neighbours": {"Y1": "3 Ni (2 at 2.88 and 1 at 3.01 Å), 4 Rh (2 at 2.89, 1 at 3.00 and 1 at 3.01 Å) and 6 Y (4 at 3.62 and 2 at 3.63 Å)", "Y2": "4 Ni (2 at 2.87, 1 at 3.00 and 1 at 3.01 Å), 3 Rh (2 at 2.88 and 1 at 2.99 Å) and 6 Y (2 at 3.61, 2 at 3.62 and 2 at 3.63 Å)", "Ni": "2 Rh at 2.58 Å (103° apart) and 7 Y at 2.87 to 3.01 Å", "Rh": "2 Ni at 2.58 Å (103° apart) and 7 Y at 2.88 to 3.01 Å"}, "lowest_mixture_of_other_formulas": [{"formula": "YRh", "space_group": "Pm-3m", "share_of_atoms": 0.5, "formation_energy_eV_per_atom": -0.874, "structure_is_from": "the Materials Project"}, {"formula": "YNi", "space_group": "Pnma", "share_of_atoms": 0.5, "formation_energy_eV_per_atom": -0.374, "structure_is_from": "the Materials Project"}], "energy_above_that_mixture_meV_per_atom": 10}, "structure": {"cell": {"a": 5.651, "b": 4.042, "c": 7.698, "beta": 109.95}, "sites": [["Y", "2e", 0.216, 0.25, 0.428], ["Y", "2e", 0.2167, 0.25, 0.9303], ["Ni", "2e", 0.6494, 0.25, 0.7889], ["Rh", "2e", 0.6513, 0.25, 0.2864]], "relaxed_in": "r²SCAN", "before_relaxation": {"source": "a calculated one from the Alexandria database", "space_group": "P2_1/m", "cell": {"a": 5.642, "b": 4.1, "c": 7.738, "beta": 109.98}, "sites": [["Y", "2e", 0.2159, 0.25, 0.4285], ["Y", "2e", 0.2161, 0.25, 0.9299], ["Ni", "2e", 0.6531, 0.25, 0.79], ["Rh", "2e", 0.6533, 0.25, 0.2865]]}}, "notes_on_the_results": {"notes": ["Another structure of this formula, one from Alexandria in space group Amm2, lies 4 meV per atom above the crystal, which counts as a tie, and has nearly the same volume.", "The relaxed crystal is itself among the listed phases, one from Alexandria.", "No lower state came from starting with parallel or opposed spins."]}, "run_times": {"relaxation_and_ground_state": ["The learned potential PET-OMat, first guess at the structure, which DFT may not use (8 atoms): 13 s on 4 vCPUs (AMD EPYC).", "r²SCAN single point, 7 runs (8 atoms): from 12 s (200 k-points, light settings) to 47 s (200 k-points, spin-polarised, light settings) on 4 vCPUs (AMD EPYC), summing to 2.8 min.", "r²SCAN single point, 5 runs: from 11 s (8 atoms, 560 k-points) to 24 s (16 atoms, 120 k-points, spin-polarised, light settings) on 16 vCPUs (AMD EPYC), summing to 91 s.", "r²SCAN relaxation, 2 runs (8 atoms): 15 s (240 k-points, 6 steps) and 19 s (560 k-points, 5 steps) on 16 vCPUs (AMD EPYC).", "r²SCAN single point with band energies (8 atoms, 270 k-points, bands at 388 k-points): 14 s on 16 vCPUs (AMD EPYC).", "Together these used 49 vCPU-minutes."]}}